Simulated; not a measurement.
{"material": "amorphous SiO₂/largely crystalline HfO₂ with an oxide layer of 75% Al and 25% La", "family": "dipole layers between amorphous silica and largely crystalline hafnia", "design": {"dopant": "Al", "codopant": "La", "share": 25}, "added_cations_1e14_per_cm2": {"Al": 5.44, "La": 1.81}, "method": "Learned potentials made this structure. NEP89 quenched the two films, and PET-MAD relaxed them, and then, with every mass set to 25 u, melted the middle of the stack at 5000 K, held it at 3200 K for 4.5 ps, cooled it to 1400 K in 9 ps and then to 100 K, and relaxed it. r²SCAN at 500 eV (PAW, Γ point, dipole correction) then relaxed it for up to 12 steps, towards 0.12 eV/Å. Atoms tagged 0 stayed where the potentials put them, and those tagged 2 moved as one body. The undoped stacks' and crystalline oxides' values were calculated beforehand in the DFT code, with the same PAW files. A threshold shift is the vacuum step of a blank, which is the same stack with a layer of HfO₂, less this stack's.", "check_against_measurements": "This method missed its check: for six elements, differences between mean shifts were 0.32 V off, where 0.25 was allowed and predicting no change gives 0.44. That supports a large change's direction, and not its size. The other quantities are unchecked. Measured with Al alone, in other stacks: +40 mV for each 10¹⁴/cm² (Suarez-Segovia et al., IEEE Electron Device Letters), and +0.12 V for 0.56 nm of its oxide (Zheng et al., IEEE Transactions on Electron Devices, 2022).", "limits": "There is no silicon channel, gate metal or fixed charge, and the layer was put at the interface by hand. The potentials have no explicit long-range electrostatics. PET-MAD's energies favour large dipoles more than r²SCAN's do, so it probably exaggerates differences between layers. The slab's free faces can set its gap. The melt's height is fixed by an assumed volume for each oxide, which the added thickness mostly repeats.", "note": "This is one small glass. Its step scatters from glass to glass by 0.6 to 1.2 V, depending on the layer, so only the mean of many is a prediction. A state's shares are as the DFT code divides it among the atoms, and another division would give other shares.", "zero_of_the_shifts": "The blank only adds HfO₂ to HfO₂, which should shift nothing, yet its vacuum step lies 0.26 ± 0.05 V from that of the stack with no layer, for an unknown cause. So the zero of these shifts is unsure by about that much, and those from the blank were mostly more negative than the measured ones. This layer's mean shift is negative from the blank and positive from the stack with no layer, so the calculation doesn't show which way it moves a threshold.", "threshold_shift_of_all_cells_V": {"mean": -0.22, "standard_error": 0.081, "cells": 126, "mean_from_the_stack_with_no_layer": 0.052}, "r2SCAN": {"vacuum_step_hafnia_less_silica_eV": -0.605, "slab_gap_eV": 4.523, "highest_filled_state_shares": {"O": 0.9, "Si": 0.0, "Hf": 0.01, "Al": 0.02, "La": 0.07}, "lowest_empty_state_shares": {"O": 0.41, "Si": 0.0, "Hf": 0.58, "Al": 0.0, "La": 0.0}, "threshold_shift_V": -0.92, "largest_force_left_eV_per_angstrom": 0.488, "dopants": {"Al": {"effective_coordination_number": 4.08, "oxygen_bond_angstrom": 1.795, "share_of_its_oxygens_on_Si": 0.33, "share_of_its_oxygens_on_Hf": 0.56}, "La": {"effective_coordination_number": 2.89, "oxygen_bond_angstrom": 2.257, "share_of_its_oxygens_on_Si": 0.17, "share_of_its_oxygens_on_Hf": 0.5}}, "Si_O_Si_bridges": 45, "oxygens_on_one_Si": 6, "O_O_bonds": 0}, "structure_from_the_learned_potentials": {"cell_angstrom": [10.5, 10.5, 29.0], "elements": "O Si Si O O O Si O O O O Si O Si Si O Si Si O O O Si Si O O O O O O O O O Si O O O Si Si O O O Si O O O O Si O Si O Si O O O O Si O O Si Si O O Si Si O O Si O Si O O O Hf O O Hf O O Hf O O O Hf Hf Hf O O Hf O O Hf O O Hf O O O Hf O O O O O O Hf Hf O O O O O O O O O O O Hf Hf O O O O O O Hf Hf O O Hf O O Hf Hf Hf O O O O Hf O Hf Hf Hf Al O O Al O O Al O La Al O O O O La O Al Al O O", "tags": "11011110011110101111101110110111100101000000001100000110011111001001000012212211222112212211122211111112211121121222122111212212221122222111122111111111111111111111", "positions_angstrom": [[1.588, 2.657, 9.781], [2.066, 8.395, 9.512], [0.545, 3.571, 8.94], [0.503, 2.486, 12.165], [10.25, 4.406, 10.103], [8.202, 2.766, 12.005], [4.342, 3.794, 12.961], [4.433, 6.752, 5.354], [5.133, 9.379, 5.85], [7.348, 9.964, 9.9], [4.851, 5.488, 9.583], [9.54, 5.648, 10.868], [9.276, 0.764, 13.085], [8.955, 9.348, 6.99], [5.586, 9.47, 13.46], [5.259, 4.156, 5.41], [0.452, 7.899, 12.173], [8.694, 9.784, 13.39], [1.441, 7.789, 13.482], [5.05, 0.906, 10.428], [8.321, 5.279, 11.885], [8.358, 6.497, 8.244], [3.833, 10.475, 11.018], [5.825, 4.233, 12.322], [3.085, 3.458, 11.933], [4.256, 7.725, 7.791], [8.957, 6.637, 9.731], [0.125, 6.36, 11.805], [6.817, 6.023, 8.167], [4.71, 2.555, 13.872], [9.601, 8.717, 12.546], [7.114, 9.659, 12.975], [6.214, 0.57, 9.367], [9.848, 2.943, 7.966], [9.446, 10.3, 8.204], [5.213, 8.084, 14.227], [4.066, 5.213, 5.788], [1.962, 2.413, 11.364], [5.896, 3.523, 7.82], [5.955, 1.586, 5.894], [10.474, 4.151, 5.677], [6.244, 3.152, 6.274], [1.408, 8.662, 8.027], [2.59, 8.597, 5.786], [10.284, 9.016, 6.065], [8.441, 7.936, 7.564], [7.277, 4.06, 11.625], [9.602, 1.046, 10.478], [6.064, 0.06, 6.508], [7.864, 3.404, 6.087], [1.165, 8.214, 6.494], [2.559, 4.74, 5.34], [1.379, 4.453, 7.843], [7.444, 1.609, 8.977], [2.617, 0.933, 11.504], [1.242, 4.994, 6.292], [0.971, 6.608, 6.323], [2.608, 6.836, 9.475], [9.521, 1.81, 11.901], [8.578, 0.474, 9.379], [4.52, 9.673, 12.246], [7.034, 4.08, 10.031], [9.262, 3.897, 6.752], [3.867, 6.323, 8.58], [3.257, 9.457, 9.887], [5.434, 0.229, 8.008], [4.122, 8.143, 6.193], [1.066, 8.536, 10.798], [6.134, 4.733, 8.881], [9.126, 5.378, 7.394], [7.634, 10.082, 6.351], [3.843, 5.244, 7.387], [3.811, 2.308, 18.324], [5.527, 7.646, 21.843], [5.526, 10.37, 21.65], [0.254, 2.213, 18.187], [9.026, 7.646, 21.842], [7.278, 5.16, 23.605], [0.323, 7.468, 18.355], [8.948, 1.014, 18.033], [9.029, 10.369, 21.65], [0.276, 2.719, 23.655], [9.026, 3.867, 23.232], [9.044, 4.77, 19.497], [7.212, 2.244, 17.932], [3.776, 5.161, 23.605], [9.024, 2.396, 21.842], [3.651, 7.471, 18.273], [3.776, 7.969, 23.657], [7.276, 2.718, 23.66], [8.961, 10.175, 19.505], [2.046, 3.355, 18.049], [7.308, 3.703, 19.488], [9.028, 9.116, 23.233], [0.277, 7.968, 23.656], [0.277, 10.411, 23.607], [0.638, 1.878, 16.113], [2.016, 4.781, 19.543], [4.758, 8.716, 17.126], [0.144, 7.798, 16.128], [7.269, 6.203, 19.985], [7.08, 8.959, 19.432], [0.214, 8.944, 19.778], [0.275, 5.161, 23.605], [2.027, 3.866, 23.231], [7.355, 7.352, 18.264], [3.846, 8.949, 19.688], [9.056, 8.765, 17.895], [7.276, 10.409, 23.607], [3.721, 1.005, 19.987], [3.698, 1.766, 16.246], [9.028, 5.12, 21.647], [5.565, 6.297, 17.942], [2.027, 10.369, 21.65], [5.527, 5.12, 21.649], [5.527, 2.395, 21.844], [7.276, 0.951, 20.014], [5.527, 3.867, 23.232], [7.276, 6.531, 22.131], [1.98, 8.65, 18.017], [7.51, 7.483, 16.224], [0.303, 6.214, 20.006], [2.027, 2.395, 21.842], [2.035, 0.796, 17.981], [3.777, 2.719, 23.658], [3.776, 1.28, 22.133], [5.526, 4.853, 19.491], [7.277, 7.968, 23.659], [2.026, 5.12, 21.648], [2.027, 9.116, 23.232], [3.825, 6.257, 19.959], [5.534, 0.991, 18.109], [0.276, 6.53, 22.13], [5.527, 9.117, 23.233], [0.275, 1.28, 22.132], [2.026, 7.647, 21.84], [3.776, 10.41, 23.608], [5.39, 3.56, 17.872], [0.227, 3.672, 19.727], [1.995, 10.039, 19.556], [2.446, 9.838, 15.404], [7.276, 1.281, 22.133], [3.776, 6.531, 22.131], [5.488, 10.209, 19.591], [4.156, 8.935, 15.518], [2.986, 7.305, 15.497], [3.891, 5.136, 13.808], [2.132, 0.942, 16.184], [3.808, 3.74, 19.84], [0.272, 0.961, 19.921], [2.453, 5.964, 14.404], [9.19, 3.51, 17.633], [9.803, 3.849, 15.215], [5.205, 1.66, 15.288], [5.129, 10.43, 14.733], [7.849, 4.862, 14.882], [2.004, 6.157, 18.058], [1.06, 5.07, 14.738], [6.105, 5.871, 15.266], [9.076, 6.215, 18.087], [1.521, 8.329, 15.213], [8.99, 8.421, 16.139], [6.748, 2.108, 16.006], [8.888, 9.605, 14.944]]}, "structure_after_r2SCAN": {"cell_angstrom": [10.5, 10.5, 29.0], "elements": "O Si Si O O O Si O O O O Si O Si Si O Si Si O O O Si Si O O O O O O O O O Si O O O Si Si O O O Si O O O O Si O Si O Si O O O O Si O O Si Si O O Si Si O O Si O Si O O O Hf O O Hf O O Hf O O O Hf Hf Hf O O Hf O O Hf O O Hf O O O Hf O O O O O O Hf Hf O O O O O O O O O O O Hf Hf O O O O O O Hf Hf O O Hf O O Hf Hf Hf O O O O Hf O Hf Hf Hf Al O O Al O O Al O La Al O O O O La O Al Al O O", "tags": "11011110011110101111101110110111100101000000001100000110011111001001000012212211222112212211122211111112211121121222122111212212221122222111122111111111111111111111", "positions_angstrom": [[1.544, 2.569, 9.723], [2.074, 8.389, 9.513], [0.545, 3.571, 8.94], [0.516, 2.385, 12.139], [10.269, 4.39, 10.104], [8.259, 2.74, 11.952], [4.298, 3.747, 12.771], [4.433, 6.752, 5.354], [5.133, 9.379, 5.85], [7.332, 9.935, 9.874], [4.851, 5.488, 9.581], [9.569, 5.65, 10.842], [9.226, 0.669, 13.046], [8.955, 9.348, 6.99], [5.599, 9.281, 13.32], [5.259, 4.156, 5.41], [0.575, 7.806, 12.238], [8.701, 9.668, 13.362], [1.58, 7.542, 13.517], [5.044, 0.924, 10.406], [8.33, 5.285, 11.82], [8.358, 6.497, 8.244], [3.848, 10.438, 10.957], [5.847, 4.191, 12.265], [3.083, 3.412, 11.718], [4.256, 7.725, 7.791], [9.001, 6.653, 9.709], [0.18, 6.315, 11.767], [6.817, 6.023, 8.167], [4.623, 2.502, 13.689], [9.729, 8.63, 12.626], [7.147, 9.456, 12.863], [6.217, 0.563, 9.365], [9.848, 2.943, 7.966], [9.446, 10.3, 8.204], [5.166, 7.905, 14.066], [4.066, 5.213, 5.788], [1.95, 2.326, 11.29], [5.896, 3.523, 7.82], [5.955, 1.586, 5.894], [10.474, 4.151, 5.677], [6.244, 3.152, 6.274], [1.408, 8.662, 8.027], [2.59, 8.597, 5.786], [10.284, 9.016, 6.065], [8.441, 7.936, 7.564], [7.324, 4.032, 11.603], [9.609, 0.964, 10.469], [6.064, 0.06, 6.508], [7.864, 3.404, 6.087], [1.165, 8.214, 6.494], [2.559, 4.74, 5.34], [1.379, 4.453, 7.843], [7.448, 1.603, 8.987], [2.622, 0.862, 11.491], [1.242, 4.994, 6.292], [0.971, 6.608, 6.323], [2.608, 6.829, 9.464], [9.525, 1.725, 11.886], [8.562, 0.447, 9.376], [4.574, 9.544, 12.083], [7.051, 4.067, 10.008], [9.262, 3.897, 6.752], [3.867, 6.323, 8.58], [3.261, 9.477, 9.788], [5.434, 0.229, 8.008], [4.122, 8.143, 6.193], [1.168, 8.503, 10.87], [6.134, 4.733, 8.881], [9.126, 5.378, 7.394], [7.634, 10.082, 6.351], [3.843, 5.244, 7.387], [3.608, 1.886, 18.02], [5.287, 7.099, 21.46], [5.286, 9.823, 21.267], [0.04, 1.748, 17.856], [8.787, 7.099, 21.459], [7.039, 4.613, 23.222], [0.066, 6.98, 18.033], [8.75, 0.565, 17.678], [8.789, 9.822, 21.267], [0.036, 2.172, 23.272], [8.787, 3.32, 22.848], [8.834, 4.29, 19.122], [7.041, 1.808, 17.629], [3.536, 4.614, 23.222], [8.785, 1.848, 21.459], [3.461, 6.982, 17.845], [3.536, 7.422, 23.274], [7.036, 2.171, 23.277], [8.723, 9.721, 19.155], [1.828, 2.93, 17.705], [7.085, 3.23, 19.148], [8.788, 8.569, 22.85], [0.037, 7.421, 23.273], [0.038, 9.864, 23.224], [0.476, 1.526, 15.762], [1.788, 4.308, 19.183], [4.711, 8.528, 17.072], [-0.063, 7.378, 15.82], [7.03, 5.719, 19.589], [6.851, 8.479, 19.128], [0.065, 8.436, 19.42], [0.036, 4.614, 23.222], [1.787, 3.319, 22.848], [7.124, 6.93, 17.918], [3.501, 8.414, 19.318], [8.83, 8.313, 17.616], [7.037, 9.862, 23.224], [3.501, 0.476, 19.602], [3.515, 1.528, 15.919], [8.788, 4.573, 21.264], [5.336, 5.905, 17.534], [1.788, 9.822, 21.267], [5.287, 4.573, 21.266], [5.287, 1.848, 21.461], [7.042, 0.446, 19.615], [5.287, 3.32, 22.849], [7.036, 5.984, 21.748], [1.717, 8.243, 17.42], [7.342, 7.139, 15.874], [0.042, 5.691, 19.638], [1.787, 1.848, 21.459], [1.842, 0.392, 17.622], [3.537, 2.172, 23.274], [3.536, 0.733, 21.75], [5.294, 4.407, 19.116], [7.037, 7.421, 23.276], [1.786, 4.573, 21.265], [1.787, 8.569, 22.849], [3.6, 5.761, 19.529], [5.324, 0.604, 17.745], [0.036, 5.983, 21.747], [5.288, 8.57, 22.85], [0.035, 0.733, 21.749], [1.786, 7.1, 21.457], [3.537, 9.863, 23.225], [5.144, 3.165, 17.54], [0.01, 3.167, 19.397], [1.771, 9.568, 19.156], [2.473, 9.559, 15.204], [7.036, 0.734, 21.75], [3.536, 5.984, 21.748], [5.206, 9.674, 19.103], [4.197, 8.757, 15.389], [3.048, 7.013, 15.554], [3.85, 5.105, 13.56], [1.995, 0.66, 15.847], [3.581, 3.258, 19.532], [0.05, 0.454, 19.547], [2.408, 5.924, 14.193], [9.004, 3.081, 17.324], [9.88, 3.654, 14.986], [5.063, 1.496, 15.045], [5.116, 10.254, 14.569], [7.891, 4.538, 14.448], [1.747, 5.746, 17.734], [1.141, 4.845, 14.51], [6.093, 5.446, 14.88], [8.846, 5.77, 17.716], [1.549, 8.062, 15.564], [8.822, 8.071, 15.854], [6.614, 1.903, 15.716], [8.766, 9.478, 14.924]]}, "run_times": ["melt and quench of 2 cells with the learned potential PET-MAD, 64 runs (164 atoms): 3,128 to 5,920 s each on 4 vCPUs (AMD EPYC).", "r²SCAN relaxation, 128 runs (164 atoms): 128 to 1,549 s each on 16 vCPUs (AMD EPYC, Intel Xeon).", "HSE06 single point, 4 runs (164 atoms): 584 to 747 s each on 16 vCPUs (Intel Xeon)."]}